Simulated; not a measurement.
{"material": "amorphous HfAl₂O₅", "defect": "interstitial H", "method": "These results are calculated by density functional theory, in the hybrid HSE06 unless a key names another functional. The film is modelled by 6 periodic cells, with no surface, which were chosen from 8 for a low energy and a wide gap. First the learned potential PET-MAD-S 1.6 quenched them from the melt at about 70 K/ps, with springs to keep hot anions from pairing. r²SCAN then aged each by keeping whichever of over 100 local disturbances lowered it, and r²SCAN+rVV10 relaxed it to zero stress. Plain r²SCAN then relaxed its atoms once more. Each site is a random hollow of a cell. The film only relaxes about the defect, and isn't melted or annealed with it, so an impurity that was there during growth may be bonded otherwise. The search can move the defect by a bond or more, and to another place at each charge. Our plane-wave PAW DFT code relaxed each charge at fixed volume and spin, first in r²SCAN (500 eV) from distorted starts and from the neighbouring charges' structures, and then in HSE06 (450 eV) from the best of those, at the k-point (¼, ¼, ¼), with Γ too for the band edges. Spin–orbit coupling and zero-point motion are left out. Charged cells have Kumagai and Oba's correction, and vertical levels that of Gake et al., both in our own code, with the film's dielectric constants from perturbation theory in r²SCAN, at Γ in one to three of its cells.", "known_error": "In our tests, mostly on vacancies, H and main-group guests in oxides and nitrides, a site's thermodynamic level in HSE06 moved by 0.05 eV in VASP at the same structures (root mean square), by 0.2 in a cell four times as large, and by 0.2 with 60% more starts, which moved a mean of six sites by 0.1. Most hardly moved, and a few by 1 eV or more. Those starts moved HSE06's vertical levels by 0.4 eV, and formation energies in both HSE06 and r²SCAN by 0.2, apart from two sites in Si₃N₄. Where we compared them, HSE06's gaps of such cells lay from about 1.5 eV under measured ones (SiO₂ and AlN) to about 1 over (Nb₂O₅), so whether a level near an edge is in a real film's gap isn't settled.", "check_against_measurements": "In HSE06, eleven vertical levels in amorphous oxides were 0.9 eV from measured absorption, photoemission and detrapping energies (root mean square), which misses our bar of 0.6, though an absorption also has the attraction that these leave out. The error in a change was 1.2 eV, against 2.1 for predicting none. HSE06's thermodynamic levels in two silicate glasses failed against redox potentials in melts: under 80% of pairs were in order, and changes were worse than predicting none. A melt compensates each charge and these cells don't, and the errors follow the defect's charge, by about 1 eV for each unit.", "definitions": "A level is the Fermi level at which two relaxed charges are equal in energy, whatever barrier lies between them. A vertical level keeps the atoms of its first charge, and has no attraction between electron and hole. Each method's edges are its own highest filled and lowest empty levels of the same cell with nothing added. They can be tail states, and they and the film's own traps can lie on the miscoordinated atoms that a fast quench leaves. U is the level at which a charge gains an electron less that at which it loses one. It is given only at sites where every carrier is on or beside the defect, so its mean needn't be the difference of the mean levels. A carrier counts as spread if under about half of it lies in a sphere of 15 atoms' volume. So small a cell can't hold a shallow, hydrogen-like state. A state with no unpaired electron is spin-restricted. Each method has its own state of each charge, which is the lowest that it found, except that one with a spread carrier has to be 0.7 eV lower to count, and one with a carrier trapped elsewhere 0.5 eV. Charges that weren't tried can be lower, as the film itself can trap further carriers. A bond is any contact within 0.45 Å of the covalent radii's sum that no third atom bridges at over 80°. Formation energies have the Fermi level at the method's own valence edge, and exchange atoms with H₂ molecules. They leave out what the glass itself gained, where undoing the defect shows a gain. An atom's spin or share is that in its Voronoi cell.", "charges_tried": ["+1", "0", "−1"], "site": "4 of 12", "place_angstrom": [4.72, 4.78, 6.65], "the_host_cells_atoms_by_number_of_bonds_in_r2scan": {"Al": {"4": 11, "5": 14, "6": 3}, "Hf": {"5": 1, "6": 5, "7": 7, "8": 1}, "O": {"3": 56, "4": 14}}, "structure_before_relaxing_made_from_the_r2scan_host": {"lattice_angstrom": [[10.934, -0.14, -0.253], [-0.141, 10.723, 0.307], [-0.256, 0.307, 10.741]], "positions_angstrom": {"Al1": [0.9, 2.64, 5.91], "Al2": [6.84, 1.38, 4.79], "Al3": [3.0, 7.56, 7.32], "Al4": [10.13, 5.94, 3.9], "Al5": [8.46, 6.09, 8.1], "Al6": [3.9, 10.09, 0.85], "Al7": [1.89, 6.0, 2.63], "Al8": [7.35, 5.9, 5.12], "Al9": [3.39, 3.3, 1.44], "Al10": [8.33, 7.01, 1.86], "Al11": [2.04, 9.38, 3.43], "Al12": [5.08, 3.22, 9.23], "Al13": [4.95, 5.26, 10.71], "Al14": [5.94, 6.22, 2.27], "Al15": [8.97, 0.22, 1.01], "Al16": [9.82, 8.04, 5.86], "Al17": [10.55, 1.04, 7.69], "Al18": [1.89, 9.73, 9.58], "Al19": [10.2, 8.96, 8.16], "Al20": [4.28, 7.53, 0.59], "Al21": [4.8, 0.83, 2.6], "Al22": [3.01, 4.69, 5.43], "Al23": [5.06, 3.91, 3.64], "Al24": [5.84, 6.25, 7.98], "Al25": [6.7, 0.94, -0.03], "Al26": [0.56, 5.75, 6.93], "Al27": [4.24, 2.04, 6.36], "Al28": [8.37, 3.32, 3.87], "Hf29": [4.0, 7.22, 4.4], "Hf30": [5.2, 9.39, 6.72], "Hf31": [0.33, 3.38, 2.32], "Hf32": [2.12, 2.41, 9.11], "Hf33": [7.44, 0.82, 7.65], "Hf34": [1.56, 6.05, 10.22], "Hf35": [10.25, 0.5, 3.95], "Hf36": [8.27, 3.82, 0.59], "Hf37": [10.69, 8.16, 0.79], "Hf38": [6.69, 8.68, 10.14], "Hf39": [0.94, 0.61, 0.81], "Hf40": [10.09, 3.58, 8.93], "Hf41": [7.44, 9.19, 4.22], "Hf42": [1.86, 10.45, 6.56], "O43": [3.47, 10.21, 2.67], "O44": [1.66, 6.58, 8.1], "O45": [9.22, 10.41, 8.23], "O46": [0.13, 1.85, 9.86], "O47": [1.21, 11.11, 8.51], "O48": [4.93, 4.64, 1.82], "O49": [6.63, 3.05, 3.89], "O50": [6.11, 0.31, 3.58], "O51": [8.25, 7.4, 5.01], "O52": [1.39, 4.44, 6.02], "O53": [7.1, 5.65, 6.84], "O54": [1.16, 10.37, 4.58], "O55": [1.91, 2.19, 1.54], "O56": [6.97, 10.4, 6.09], "O57": [7.01, 7.81, 2.64], "O58": [2.44, 1.8, 5.98], "O59": [3.19, 5.27, 3.77], "O60": [5.22, 0.73, 0.87], "O61": [6.11, 3.84, 10.69], "O62": [9.22, 3.45, 2.39], "O63": [10.06, 10.07, 0.39], "O64": [6.19, 1.78, 9.06], "O65": [8.75, 7.68, 0.3], "O66": [9.27, 7.61, 7.56], "O67": [0.29, 8.8, 9.83], "O68": [1.02, 6.71, 1.07], "O69": [3.43, 6.35, 10.47], "O70": [-0.01, 1.0, 6.14], "O71": [8.74, 4.92, 4.53], "O72": [2.76, 9.15, 8.17], "O73": [6.19, 1.91, 6.39], "O74": [0.29, 9.06, 6.97], "O75": [4.41, 7.23, 2.35], "O76": [7.53, 10.19, 0.2], "O77": [0.53, 2.8, 7.7], "O78": [6.3, 9.81, 8.47], "O79": [2.5, 0.6, 10.35], "O80": [4.18, 0.24, 6.24], "O81": [8.42, 4.79, 9.39], "O82": [3.49, 6.19, 6.14], "O83": [5.21, 9.02, 0.2], "O84": [3.61, 3.36, 10.44], "O85": [7.11, 7.07, 8.9], "O86": [5.04, 4.98, 8.83], "O87": [10.49, 1.15, 1.88], "O88": [10.36, 3.62, 0.23], "O89": [-0.1, 6.77, 5.61], "O90": [3.15, 8.67, 5.77], "O91": [0.32, 2.59, 4.22], "O92": [8.98, 2.14, 7.96], "O93": [8.61, 1.71, 4.59], "O94": [10.08, 5.15, 7.61], "O95": [7.62, 5.42, 1.79], "O96": [0.99, 9.52, 2.05], "O97": [8.11, 1.76, 0.65], "O98": [5.64, 8.34, 5.02], "O99": [4.2, 2.47, 2.83], "O100": [4.32, 3.54, 5.32], "O101": [2.15, 4.62, 1.44], "O102": [9.31, 9.54, 5.07], "O103": [4.77, 7.62, 7.74], "O104": [9.88, 7.18, 2.62], "O105": [5.92, 6.62, 0.36], "O106": [5.86, 5.68, 4.08], "O107": [2.15, 7.62, 3.52], "O108": [1.23, 4.25, 9.55], "O109": [3.85, 2.57, 8.04], "O110": [8.52, 10.3, 2.91], "O111": [0.46, 5.19, 3.32], "O112": [2.63, 8.92, 11.02], "H113": [4.72, 4.78, 6.65]}}, "gap_in_hse06_ev": 5.54, "gap_in_r2scan_ev": 4.41, "levels": [{"charges": "+1/0", "above_valence_edge_in_hse06_ev": 4.72, "below_conduction_edge_in_hse06_ev": 0.82, "above_valence_edge_in_r2scan_ev": 3.85, "notes_on_hse06": ["Here a carrier lies mainly on the film's atoms beyond the defect's first neighbours at charge 0, in a trap that the film has anyway or that the defect made."]}, {"charges": "0/−1", "above_valence_edge_in_hse06_ev": 3.55, "below_conduction_edge_in_hse06_ev": 1.99, "above_valence_edge_in_r2scan_ev": 2.61, "notes_on_hse06": ["Here a carrier lies mainly on the film's atoms beyond the defect's first neighbours at charge 0, in a trap that the film has anyway or that the defect made."]}, {"charges": "+1/−1", "above_valence_edge_in_hse06_ev": 4.13, "below_conduction_edge_in_hse06_ev": 1.4, "above_valence_edge_in_r2scan_ev": 3.23}], "vertical_levels": [{"from_charge": "−1", "to_charge": "0", "above_valence_edge_in_hse06_ev": 0.61, "below_conduction_edge_in_hse06_ev": 4.93}], "states_in_hse06": [{"charge": "+1", "unpaired_electrons": 0, "carriers": "on or beside the defect", "lowest_of_the_charges_tried_at_fermi_levels": "below 4.13 eV", "formation_energy_in_hse06_ev": -3.3, "formation_energy_in_r2scan_ev": -2.42, "correction_included_in_hse06_ev": 0.15, "bonds_of_the_added_H": "O at 0.96 Å", "unpaired_electrons_tried_in_either_method": [0], "starts": {"HSE06": 1, "r²SCAN": 24}, "largest_force_ev_per_angstrom": 0.012, "relaxed_positions_of_atoms_that_moved_over_0.15_angstrom": {"Al27": [4.05, 2.09, 6.36], "Hf33": [7.51, 0.69, 7.8], "O56": [6.91, 10.59, 6.21], "O73": [6.31, 2.13, 6.43], "O76": [7.58, 10.26, 0.03], "H113": [6.49, 3.08, 6.5]}}, {"charge": "0", "unpaired_electrons": 1, "carriers": "some trapped elsewhere in the film", "formation_energy_in_hse06_ev": 1.42, "formation_energy_in_r2scan_ev": 1.43, "bonds_of_the_added_H": "O at 0.96 Å", "atoms_with_most_spin": [{"atom": "Hf34", "spin": 0.34, "from_the_added_atom_angstrom": 7.0, "bonds": "O at 1.96, O at 1.97, O at 2.04, O at 2.27, O at 2.29 Å"}, {"atom": "Hf37", "spin": 0.17, "from_the_added_atom_angstrom": 8.2, "bonds": "O at 2.03, O at 2.06, O at 2.08, O at 2.09, O at 2.10, O at 2.28 Å"}], "other_minima": [{"uncorrected_energy_over_this_in_hse06_ev": 1.14, "unpaired_electrons": 1, "carriers": "on or beside the defect"}], "unpaired_electrons_tried_in_either_method": [1], "starts": {"HSE06": 2, "r²SCAN": 27}, "largest_force_ev_per_angstrom": 0.038, "relaxed_positions_of_atoms_that_moved_over_0.15_angstrom": {"Al27": [4.06, 2.1, 6.36], "Hf33": [7.53, 0.68, 7.82], "Hf37": [10.74, 8.05, 0.69], "O56": [6.93, 10.58, 6.23], "O67": [0.37, 9.0, 9.83], "O68": [1.27, 6.8, 1.21], "O73": [6.35, 2.13, 6.44], "O76": [7.58, 10.3, -0.03], "O83": [5.31, 9.01, 0.36], "H113": [6.53, 3.07, 6.52]}}, {"charge": "−1", "unpaired_electrons": 0, "lowest_of_the_charges_tried_at_fermi_levels": "above 4.13 eV", "formation_energy_in_hse06_ev": 4.97, "formation_energy_in_r2scan_ev": 4.04, "correction_included_in_hse06_ev": 0.11, "bonds_of_the_added_H": "Al at 1.57 Å", "unpaired_electrons_tried_in_either_method": [0], "starts": {"HSE06": 2, "r²SCAN": 17}, "largest_force_ev_per_angstrom": 0.02, "relaxed_positions_of_atoms_that_moved_over_0.15_angstrom": {"Al9": [3.31, 3.34, 1.59], "Al12": [5.63, 3.37, 8.76], "Al13": [4.74, 5.07, 10.65], "Hf32": [2.27, 2.63, 9.26], "Hf34": [1.45, 6.34, 10.07], "O46": [0.27, 1.94, 9.87], "O47": [1.09, 10.95, 8.53], "O51": [8.35, 7.36, 4.88], "O53": [7.1, 5.86, 6.81], "O61": [6.12, 3.82, 10.52], "O64": [6.3, 1.64, 9.01], "O67": [0.31, 8.63, 9.81], "O69": [3.28, 6.35, 10.54], "O73": [6.17, 1.78, 6.32], "O81": [8.53, 4.9, 9.43], "O84": [3.48, 3.57, 10.6], "O86": [4.9, 5.1, 8.82], "O101": [2.03, 4.55, 1.69], "O108": [1.2, 4.47, 9.58], "H113": [6.73, 3.73, 7.69]}}]}